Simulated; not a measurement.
{"material": "amorphous SiO₂/largely crystalline HfO₂ with an oxide layer of 75% Te and 25% Ga", "family": "dipole layers between amorphous silica and largely crystalline hafnia", "design": {"dopant": "Ga", "codopant": "Te", "share": 75}, "added_cations_1e14_per_cm2": {"Ga": 1.81, "Te": 5.44}, "method": "Learned potentials made this structure. NEP89 quenched the two films, and PET-MAD relaxed them, and then, with every mass set to 25 u, melted the middle of the stack at 5000 K, held it at 3200 K for 4.5 ps, cooled it to 1400 K in 9 ps and then to 100 K, and relaxed it. r²SCAN at 500 eV (PAW, Γ point, dipole correction) then relaxed it for up to 12 steps, towards 0.12 eV/Å. Atoms tagged 0 stayed where the potentials put them, and those tagged 2 moved as one body. The undoped stacks' and crystalline oxides' values were calculated beforehand in the DFT code, with the same PAW files. A threshold shift is the vacuum step of a blank, which is the same stack with a layer of HfO₂, less this stack's.", "check_against_measurements": "This method missed its check: for six elements, differences between mean shifts were 0.32 V off, where 0.25 was allowed and predicting no change gives 0.44. That supports a large change's direction, and not its size. The other quantities are unchecked. No measured shift was compared for Ga. No measured shift was compared for Te.", "limits": "There is no silicon channel, gate metal or fixed charge, and the layer was put at the interface by hand. The potentials have no explicit long-range electrostatics. PET-MAD's energies favour large dipoles more than r²SCAN's do, so it probably exaggerates differences between layers. The slab's free faces can set its gap. The melt's height is fixed by an assumed volume for each oxide, which the added thickness mostly repeats.", "note": "This is one small glass. Its step scatters from glass to glass by 0.6 to 1.2 V, depending on the layer, so only the mean of many is a prediction. A state's shares are as the DFT code divides it among the atoms, and another division would give other shares.", "zero_of_the_shifts": "The blank only adds HfO₂ to HfO₂, which should shift nothing, yet its vacuum step lies 0.26 ± 0.05 V from that of the stack with no layer, for an unknown cause. So the zero of these shifts is unsure by about that much, and those from the blank were mostly more negative than the measured ones.", "threshold_shift_of_all_cells_V": {"mean": -0.64, "standard_error": 0.068, "cells": 127, "mean_from_the_stack_with_no_layer": -0.374}, "r2SCAN": {"vacuum_step_hafnia_less_silica_eV": -0.472, "slab_gap_eV": 3.327, "highest_filled_state_shares": {"Si": 0.0, "O": 0.94, "Hf": 0.04, "Ga": 0.01, "Te": 0.0}, "lowest_empty_state_shares": {"Si": 0.03, "O": 0.47, "Hf": 0.03, "Ga": 0.0, "Te": 0.47}, "threshold_shift_V": -0.795, "largest_force_left_eV_per_angstrom": 0.426, "dopants": {"Ga": {"effective_coordination_number": 4.43, "oxygen_bond_angstrom": 1.868, "share_of_its_oxygens_on_Si": 0.22, "share_of_its_oxygens_on_Hf": 0.44}, "Te": {"effective_coordination_number": 3.13, "oxygen_bond_angstrom": 1.901, "share_of_its_oxygens_on_Si": 0.28, "share_of_its_oxygens_on_Hf": 0.44}}, "Si_O_Si_bridges": 43, "oxygens_on_one_Si": 10, "O_O_bonds": 0}, "structure_from_the_learned_potentials": {"cell_angstrom": [10.5, 10.5, 30.0], "elements": "Si O Si O O O O O O Si O O Si O O O Si O O O Si O O O Si O O O O O Si O Si Si Si Si Si Si O O O O O Si Si O O O Si O O Si O Si Si O O Si O Si O O O O Si O O O O O Si O O O O Hf O O O O Hf O O Hf O Hf Hf O O O O O Hf O Hf O Hf O Hf Hf Hf O Hf O Hf O Hf O Hf O O Hf O O Hf O Hf O O O O O O Hf Hf Hf Hf O O O O Hf O O O O O O O O O Hf O O O O O O O O O O O Ga Te Ga O O Te O O Te O O Te Te Te", "tags": "11010110011110111000000011111010111100011100100100101001100110111001000112222112122212121111211211121212221122211211221112111221122222221111221211111111111111111111111", "positions_angstrom": [[8.779, 1.074, 11.581], [7.484, 1.433, 20.906], [9.562, 9.841, 6.649], [8.245, 6.398, 10.392], [8.583, 8.67, 6.041], [9.899, 6.49, 12.669], [3.604, 2.747, 11.292], [3.155, 3.699, 8.204], [9.185, 4.072, 5.944], [3.352, 6.919, 11.11], [2.77, 0.445, 10.19], [10.141, 0.412, 11.007], [7.77, 7.859, 9.836], [2.905, 9.26, 7.936], [3.434, 8.364, 10.366], [5.9, 3.158, 10.209], [2.566, 9.448, 9.528], [1.441, 1.63, 7.64], [7.373, 2.01, 6.123], [2.531, 6.176, 7.654], [7.741, 3.559, 6.575], [5.068, 5.57, 7.934], [2.299, 7.861, 5.713], [6.284, 1.317, 8.395], [2.321, 1.836, 10.904], [1.402, 2.758, 9.939], [9.029, 8.77, 10.221], [5.571, 3.759, 12.72], [5.722, 9.143, 13.051], [8.574, 0.166, 7.666], [2.238, 5.186, 17.619], [7.752, 3.458, 8.231], [6.007, 7.808, 12.143], [7.043, 2.464, 9.307], [5.188, 2.682, 11.574], [6.392, 0.17, 12.977], [7.122, 0.737, 7.139], [2.515, 6.272, 6.036], [0.587, 4.054, 7.659], [1.253, 7.318, 14.479], [5.492, 1.171, 12.054], [3.48, 5.695, 10.047], [2.121, 0.061, 5.735], [1.067, 1.28, 6.071], [8.478, 6.076, 11.98], [4.037, 5.784, 5.559], [10.129, 0.573, 5.736], [9.1, 1.894, 12.887], [3.575, 5.255, 8.488], [0.416, 9.106, 7.16], [9.314, 1.204, 19.03], [7.108, 8.424, 6.74], [8.37, 4.511, 12.175], [5.492, 5.781, 6.373], [1.964, 9.177, 6.61], [0.402, 8.771, 12.285], [4.644, 6.913, 12.127], [1.657, 3.068, 8.376], [7.347, 8.009, 8.299], [0.792, 7.319, 12.934], [6.425, 8.259, 10.655], [6.373, 9.893, 6.58], [2.007, 6.705, 11.986], [3.374, 8.217, 17.019], [10.395, 9.336, 10.851], [0.985, 2.749, 5.362], [1.237, 5.369, 5.488], [8.127, 1.862, 10.326], [6.233, 7.219, 6.107], [6.572, 4.59, 6.047], [0.334, 4.105, 6.059], [7.445, 9.388, 20.817], [3.932, 6.735, 20.957], [2.295, 8.133, 22.818], [0.532, 3.199, 24.633], [4.044, 7.019, 23.105], [5.789, 5.612, 22.619], [0.57, 1.496, 20.95], [4.052, 1.475, 20.942], [7.548, 0.392, 24.57], [5.758, 0.005, 20.516], [4.04, 3.203, 24.631], [0.538, 0.39, 24.576], [4.037, 1.768, 23.106], [7.413, 2.096, 17.157], [0.544, 7.016, 23.111], [5.796, 5.196, 20.47], [7.536, 3.202, 24.629], [3.054, 5.508, 16.218], [8.952, 6.268, 18.745], [0.641, 5.067, 17.313], [5.493, 7.085, 15.612], [9.286, 4.352, 24.206], [6.51, 0.751, 14.457], [4.127, 2.569, 19.217], [2.282, 0.356, 22.621], [9.23, 10.436, 20.572], [3.975, 4.126, 20.669], [0.378, 2.518, 19.159], [2.286, 4.351, 24.206], [2.246, 10.436, 20.609], [5.788, 2.884, 22.811], [2.328, 5.288, 20.574], [4.036, 5.643, 24.572], [0.534, 1.766, 23.104], [4.05, 8.451, 24.633], [7.431, 7.914, 19.327], [0.502, 9.463, 20.969], [5.789, 4.353, 24.2], [7.543, 8.452, 24.631], [5.794, 8.136, 22.81], [4.032, 7.944, 19.25], [9.271, 8.839, 19.268], [9.287, 5.612, 22.625], [7.542, 2.558, 19.136], [0.46, 7.736, 17.575], [9.297, 9.604, 24.202], [9.297, 8.134, 22.818], [5.773, 3.74, 18.937], [2.626, 6.276, 18.769], [5.7, 1.222, 18.891], [0.548, 8.449, 24.638], [2.538, 3.829, 18.472], [9.28, 5.17, 20.465], [5.887, 1.342, 16.337], [7.539, 1.768, 23.1], [5.797, 9.601, 24.201], [7.614, 6.656, 20.938], [0.838, 2.119, 17.132], [5.791, 0.359, 22.619], [7.535, 5.644, 24.578], [7.544, 7.019, 23.105], [4.04, 0.392, 24.575], [2.285, 2.88, 22.821], [9.292, 0.359, 22.615], [2.28, 5.608, 22.623], [0.329, 3.633, 14.22], [5.78, 9.784, 16.511], [0.653, 4.142, 20.506], [3.864, 1.689, 17.08], [0.538, 5.641, 24.583], [2.295, 9.601, 24.207], [5.197, 3.064, 15.375], [9.286, 2.886, 22.813], [2.188, 8.898, 19.226], [2.28, 1.222, 19.008], [7.832, 3.927, 14.813], [1.028, 9.053, 9.755], [5.728, 6.564, 19.047], [7.755, 10.416, 12.133], [5.742, 9.038, 19.019], [0.538, 6.681, 20.769], [1.551, 1.713, 12.356], [9.106, 3.537, 13.513], [3.375, 7.296, 15.447], [0.496, 8.134, 19.524], [4.035, 9.411, 20.776], [7.239, 6.904, 12.758], [9.779, 6.446, 17.016], [9.25, 3.707, 18.948], [7.539, 4.136, 20.692], [6.05, 4.418, 14.455], [2.056, 1.199, 14.916], [7.771, 7.855, 17.165], [1.961, 2.783, 13.897], [6.8, 8.479, 15.669], [2.146, 0.807, 16.938]]}, "structure_after_r2SCAN": {"cell_angstrom": [10.5, 10.5, 30.0], "elements": "Si O Si O O O O O O Si O O Si O O O Si O O O Si O O O Si O O O O O Si O Si Si Si Si Si Si O O O O O Si Si O O O Si O O Si O Si Si O O Si O Si O O O O Si O O O O O Si O O O O Hf O O O O Hf O O Hf O Hf Hf O O O O O Hf O Hf O Hf O Hf Hf Hf O Hf O Hf O Hf O Hf O O Hf O O Hf O Hf O O O O O O Hf Hf Hf Hf O O O O Hf O O O O O O O O O Hf O O O O O O O O O O O Ga Te Ga O O Te O O Te O O Te Te Te", "tags": "11010110011110111000000011111010111100011100100100101001100110111001000112222112122212121111211211121212221122211211221112111221122222221111221211111111111111111111111", "positions_angstrom": [[8.669, 1.091, 11.612], [6.642, 0.983, 20.806], [9.562, 9.841, 6.649], [8.127, 6.327, 10.401], [8.583, 8.67, 6.041], [9.845, 6.502, 12.571], [3.499, 2.816, 11.26], [3.155, 3.699, 8.204], [9.185, 4.072, 5.944], [3.306, 6.918, 11.077], [2.728, 0.474, 10.167], [9.981, 0.404, 10.959], [7.712, 7.806, 9.841], [2.905, 9.26, 7.936], [3.362, 8.372, 10.361], [5.788, 3.218, 10.111], [2.521, 9.475, 9.521], [1.441, 1.63, 7.64], [7.373, 2.01, 6.123], [2.531, 6.176, 7.654], [7.741, 3.559, 6.575], [5.068, 5.57, 7.934], [2.299, 7.861, 5.713], [6.284, 1.317, 8.395], [2.25, 1.858, 10.888], [1.329, 2.773, 9.919], [8.99, 8.678, 10.248], [5.554, 3.62, 12.686], [5.531, 9.165, 12.908], [8.574, 0.166, 7.666], [1.311, 4.725, 17.543], [7.752, 3.458, 8.231], [5.918, 7.811, 12.102], [6.986, 2.498, 9.301], [5.085, 2.68, 11.466], [6.149, 0.193, 12.865], [7.122, 0.737, 7.139], [2.515, 6.272, 6.036], [0.587, 4.054, 7.659], [1.153, 7.333, 14.399], [5.355, 1.124, 11.786], [3.428, 5.687, 10.032], [2.121, 0.061, 5.735], [1.067, 1.28, 6.071], [8.371, 6.09, 12.005], [4.037, 5.784, 5.559], [10.129, 0.573, 5.736], [9.117, 1.893, 12.888], [3.575, 5.255, 8.488], [0.416, 9.106, 7.16], [8.47, 0.785, 18.928], [7.108, 8.424, 6.74], [8.178, 4.564, 12.367], [5.492, 5.781, 6.373], [1.964, 9.177, 6.61], [0.374, 8.806, 12.249], [4.604, 6.856, 12.056], [1.657, 3.068, 8.376], [7.347, 8.009, 8.299], [0.716, 7.327, 12.821], [6.354, 8.241, 10.606], [6.373, 9.893, 6.58], [1.958, 6.704, 11.952], [2.81, 7.586, 16.813], [10.323, 9.353, 10.819], [0.985, 2.749, 5.362], [1.237, 5.369, 5.488], [8.011, 1.94, 10.397], [6.233, 7.219, 6.107], [6.572, 4.59, 6.047], [0.334, 4.105, 6.059], [6.591, 8.957, 20.661], [3.094, 6.283, 20.813], [1.444, 7.664, 22.686], [-0.319, 2.731, 24.501], [3.193, 6.55, 22.972], [4.939, 5.144, 22.487], [-0.212, 1.05, 20.785], [3.205, 1.026, 20.814], [6.698, -0.076, 24.438], [4.909, -0.423, 20.366], [3.189, 2.735, 24.499], [-0.312, -0.078, 24.444], [3.187, 1.299, 22.974], [6.68, 1.872, 17.087], [-0.307, 6.548, 22.979], [4.948, 4.795, 20.349], [6.685, 2.733, 24.497], [2.124, 4.922, 16.147], [8.026, 5.817, 18.604], [-0.29, 4.633, 17.262], [5.033, 7.194, 15.03], [8.436, 3.883, 24.074], [6.001, 0.799, 14.331], [3.304, 2.178, 19.126], [1.432, -0.113, 22.489], [8.394, 9.984, 20.438], [3.134, 3.693, 20.561], [-0.455, 2.101, 19.042], [1.435, 3.882, 24.074], [1.426, 9.999, 20.454], [4.937, 2.415, 22.679], [1.47, 4.833, 20.447], [3.186, 5.174, 24.44], [-0.317, 1.297, 22.972], [3.2, 7.982, 24.501], [6.564, 7.498, 19.182], [-0.31, 9.023, 20.814], [4.938, 3.884, 24.068], [6.693, 7.983, 24.499], [4.944, 7.667, 22.677], [3.199, 7.504, 19.097], [8.438, 8.385, 19.159], [8.436, 5.143, 22.493], [6.71, 2.17, 19.098], [-0.42, 7.292, 17.424], [8.446, 9.135, 24.07], [8.447, 7.665, 22.686], [4.939, 3.361, 18.833], [1.748, 5.844, 18.641], [4.89, 0.858, 18.779], [-0.302, 7.98, 24.506], [1.588, 3.395, 18.461], [8.438, 4.747, 20.362], [5.181, 1.243, 16.191], [6.689, 1.299, 22.968], [4.946, 9.132, 24.069], [6.746, 6.225, 20.802], [0.03, 1.667, 17.022], [4.941, -0.11, 22.487], [6.684, 5.176, 24.446], [6.693, 6.55, 22.973], [3.19, -0.076, 24.442], [1.434, 2.411, 22.689], [8.442, -0.11, 22.482], [1.43, 5.139, 22.491], [0.19, 3.753, 14.114], [5.118, 9.702, 16.343], [-0.21, 3.704, 20.444], [3.116, 1.564, 16.912], [-0.313, 5.172, 24.451], [1.445, 9.133, 24.074], [4.761, 3.113, 15.275], [8.435, 2.417, 22.681], [1.363, 8.482, 19.017], [1.562, 0.776, 18.817], [7.578, 3.612, 14.885], [0.97, 9.116, 9.725], [4.883, 6.146, 18.899], [7.617, 10.482, 12.193], [4.884, 8.639, 18.842], [-0.317, 6.248, 20.616], [1.466, 1.693, 12.306], [8.925, 3.482, 13.611], [2.835, 6.593, 15.304], [-0.321, 7.707, 19.37], [3.194, 8.958, 20.629], [7.195, 7.011, 12.754], [8.875, 6.016, 16.92], [8.427, 3.291, 18.879], [6.692, 3.709, 20.604], [5.893, 4.297, 14.422], [1.454, 1.144, 14.818], [6.94, 7.512, 17.052], [1.73, 2.727, 13.901], [6.282, 8.484, 15.561], [1.471, 0.526, 16.773]]}, "run_times": ["melt and quench of 2 cells with the learned potential PET-MAD, 64 runs (167 atoms): 2,304 to 5,700 s each on 4 vCPUs (AMD EPYC, Intel Xeon).", "r²SCAN relaxation, 128 runs (167 atoms): 124 to 1,288 s each on 16 vCPUs (AMD EPYC, Intel Xeon).", "HSE06 single point, 3 runs (167 atoms): 437 to 602 s each on 16 vCPUs (AMD EPYC)."]}